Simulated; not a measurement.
{"formula": "AgCuGa2O4", "space_group": "P-6m2", "property": "point defect", "of": {"defect": "Cu vacancy"}, "method": {"name": "DD-RSH-CAM supercell at one k-point, with the atoms held where r²SCAN left them after a search in PBEsol, and corrected for its size", "program": "VASP 6.6.1, with our DFT code for the band gap and the permittivities, and pydefect 0.10.1 for the correction"}, "notes": ["Charges from +1 to −1 were calculated, in a supercell of 96 atoms whose images lie 10.3 Å apart. There, at one mean-value k-point, away from Γ, VASP relaxed seven defect structures with PBEsol, and then, with r²SCAN, the best at each charge that the defect held. A relaxation stops, often at its first step in the second functional, once it is predicted to gain under 4 meV more in the first or 8 meV in the second, and that gain is counted. One that runs out of steps may have up to 50 meV left. The size correction (after Kumagai and Oba) uses a static permittivity of 7.6 to 11.6 by axis.", "The remaining notes are on the crystal's structure and ground state.", "r²SCAN binds monovalent Cu in oxides too weakly against divalent Cu and the metal, by about 0.1 eV for each Cu atom in our test against measurement. So it makes Cu₂O unstable against CuO and Cu, though the real one is stable.", "r²SCAN puts Cu's and Ag's filled d levels too high, so such a compound's gap is typically 0.8 to 1.5 eV too narrow, and can close."], "caution": "Some of these results are doubtful; see the notes after them.", "values": {"host_band_gap_eV": 2.28, "stable_charges": [0, -1], "transition_levels": [{"charges": "0/-1", "above_valence_band_eV": null, "below_conduction_band_eV": null}]}, "structure": {"cell": {"a": 2.976, "c": 11.924}, "sites": [["Ag", "1a", 0, 0, 0], ["Cu", "1d", "1/3", "2/3", 0.5], ["Ga", "2i", "2/3", "1/3", 0.2605], ["O", "2g", 0, 0, 0.1763], ["O", "2h", "1/3", "2/3", 0.3449]], "relaxed_in": "r²SCAN", "starting_structure": "a calculated one from the Open Quantum Materials Database"}, "ground_state": {"method": "r²SCAN", "program": "our DFT code", "energy_above_hull_meV_per_atom": 31, "magnetic_order": "none"}, "notes_on_the_results": {"notes": ["VASP then ran DD-RSH-CAM on three of the defect's structures and on the perfect cell, with the atoms held. Those are the states that were stable in r²SCAN or might become so, and the hybrid hasn't tested any other charge. The valence-band top is the perfect cell's highest level, moved by r²SCAN's step from its k-point to the true top, and the gap of 2.3 eV is DD-RSH-CAM's by our DFT code. DD-RSH-CAM's share of exact exchange falls from 100% at short range to 18% at long range, which is the inverse of the crystal's electronic permittivity, and is half way between at 0.3 Å. In our tests DD-RSH-CAM gives Cu₂O its measured gap, but makes those of CuCl, CuBr and CuI 0.5 to 0.8 eV too wide.", "A carrier that is widely spread in r²SCAN isn't shown to be localised in the hybrid. In so small a cell its exchange with itself and the size correction then make its level too deep, so that isn't settled. In our tests such acceptors came out 0.15 to 0.35 eV deeper than measured.", "As the Fermi level rises through the gap, the defect's charge goes from 0 to −1. (0/−1) isn't settled, and came out 1.80 eV above the valence-band top and 0.48 eV below the conduction-band bottom. No positive state was found to be stable in the gap.", "Counting from the valence-band top, the study from r²SCAN's energies, in HSE06's gap of 1.6 eV, has (0/−1) at 0.06 eV. That puts (0/−1) 1.58 eV below HSE06's conduction-band bottom.", "At a charge of −1, its 2 nearest O (at first 1.85 Å away) move by under 0.05 Å on average. At a charge of 0, with one unpaired electron and 82% of the atoms' spin on eight Cu, its 2 nearest O (at first 1.85 Å away) move about 0.05 Å outwards."], "on_the_method": {"known_error": "This sort of defect wasn't checked systematically, but donors' levels deeper than 0.1 eV were 0.4 eV from measured ones on average, and anion vacancies' 0.2 eV."}}, "run_times": {"this_property": ["Our DFT code, r²SCAN DFPT permittivity and Born charges with their ground state (8 atoms, 363 k-points, further k-points of its own for the field's response): 15 s on 16 vCPUs (AMD EPYC).", "Our DFT code, RPA@r²SCAN dielectric matrix at one q-point with its ground state (8 atoms, 9 k-points, 821 empty bands, 150 eV screening cutoff): 13 s on 4 vCPUs (AMD EPYC).", "Our DFT code, DD-RSH-CAM single point (8 atoms, 243 k-points): 43 s on 16 vCPUs (Intel Xeon).", "Our DFT code, DD-RSH-CAM's screened stand-in single point with band energies (8 atoms, 243 k-points, bands at 4 k-points): 67 s on 16 vCPUs (AMD EPYC).", "Our DFT code, r²SCAN single point (8 atoms, 128 k-points): 8 s on 4 vCPUs (AMD EPYC).", "Our DFT code, HSE06 single point with band energies (8 atoms, 243 k-points, bands at 4 k-points): 70 s on 16 vCPUs (AMD EPYC).", "Our DFT code, r²SCAN single point with band energies (8 atoms, 300 k-points, bands at 4 k-points): 6 s on 4 vCPUs (AMD EPYC).", "Our DFT code, r²SCAN DFPT Γ-point phonons, permittivity and Born charges with their ground state (8 atoms, 363 k-points, further k-points of its own for the field's response): 34 s on 16 vCPUs (AMD EPYC).", "pydefect, finite-size charge corrections, 9 runs: 2 to 4 s each on 4 vCPUs, summing to 25 s.", "Its runs, timed or not, include those on the perfect crystal, and the semilocal search for the defect's structures."]}}